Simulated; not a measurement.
{"formula": "Ca12Bi4N3Se", "space_group": "Im-3m", "property": "plasma frequency and Fermi velocity", "method": {"name": "r²SCAN+rVV10", "program": "The DFT code and BoltzTraP2 26.3.1", "known_error": "In our tests on 28 metals, its plasma frequencies missed the measured ones by 13% in the median and were mostly too high, most of all in the magnets Fe and FeSn, at 1.7 and 2.6 times the measured."}, "notes": ["BoltzTraP2 interpolated the bands from 56 irreducible k-points. The sums over the Fermi surface are at 300 K, without spin–orbit coupling. The plasma frequency is Drude's, unscreened. All electrons are taken to have one mean free path λ, which isn't calculated. Correlations that make electrons heavier are left out."], "structure": {"cell": {"a": 10.016}, "sites": [["Ca", "12d", 0.25, 0, 0.5], ["Ca", "12e", 0.2728, 0, 0], ["Bi", "8c", 0.25, 0.25, 0.25], ["N", "6b", 0, 0.5, 0.5], ["Se", "2a", 0, 0, 0]], "relaxed_in": "r²SCAN+rVV10", "starting_structure": "a calculated one from the Alexandria database"}, "values": {"plasma_frequency_eV": 2.15, "rms_fermi_velocity_1e5_m_per_s": 5.26, "resistivity_times_mean_free_path_1e-16_ohm_m2": 56.8}, "ground_state": {"method": "r²SCAN+rVV10", "program": "dft", "energy_above_hull_meV_per_atom": 63, "magnetic_order": "none"}, "notes_on_the_results": {"notes": ["On their own k-mesh, these sums have 0.16 states per eV and atom at the Fermi level.", "The remaining notes are on the crystal's structure and ground state.", "The ground state's Fermi level lies about 0.6 eV above a gap of about 1.0 eV, with 1 electron between them for every 20 atoms."]}, "run_times": {"this_property": ["r²SCAN+rVV10 single point with band energies, 5 runs (20 atoms, 5×5×5 k-mesh): from 13 s (bands at 16 k-points) to 73 s (bands at 320 k-points) on 16 vCPUs, summing to 3.3 min.", "BoltzTraP2, band interpolation and Boltzmann transport, 3 runs (20 atoms, 6 bands): from 2 s (16 irreducible k-points) to 3 s (56 irreducible k-points) on 4 vCPUs (AMD EPYC), summing to 7 s.", "Together these used 53 vCPU-minutes."]}}